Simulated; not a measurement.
{"formula": "CoCr2Se4", "space_group": "Fd-3m", "property": "relaxed structure and formation energy", "method": {"name": "r²SCAN", "program": "dft", "known_error": "On compounds other than oxides and halides in our tests, it missed measured formation enthalpies by 0.06 eV per atom and volumes by 1.6% on average. Its competing phases and elements may have used any of our builds. Put on one zero, their energies agreed within 0.13 meV per atom in nine of ten, but about one magnetic run in fifty ended in another state."}, "notes": ["A learned potential took the relaxation's first steps, and DFT finished it. No distortion of lower symmetry was looked for, except any that an order of spins or orbitals brings, so the crystal may be unstable against one.", "The hull is built from a list of measured and predicted phases of these elements, in the same method. Most of those were relaxed by a learned potential and then loosely by DFT, which in a few left the potential's cell as it was.", "In our tests the cohesive energies of 22 transition metals missed by 0.4 eV per atom on average, and a compound carries its elements' errors in proportion.", "r²SCAN's large moments can open a gap in a chalcogenide or pnictide of Fe, Co or Ni that is really a metal, as FeSe is, though a real gap may also be over twice as wide.", "r²SCAN can choose the wrong magnetic order, or give one to a crystal that really has none."], "structure": {"origin_choice": 2, "cell": {"a": 10.451}, "sites": [["Co", "8a", 0.125, 0.125, 0.125], ["Cr", "16d", 0.5, 0.5, 0.5], ["Se", "32e", 0.2581, 0.2581, 0.2581]], "relaxed_in": "r²SCAN", "before_relaxation": {"source": "a calculated one from the Alexandria database", "space_group": "Fd-3m", "origin_choice": 2, "cell": {"a": 10.4}, "sites": [["Co", "8a", 0.125, 0.125, 0.125], ["Cr", "16d", 0.5, 0.5, 0.5], ["Se", "32e", 0.2561, 0.2561, 0.2561]]}}, "values": {"formation_energy_eV_per_atom": -0.711, "energy_above_hull_meV_per_atom": 0, "cohesive_energy_eV_per_atom": 3.83, "band_gap_eV": 0.33, "gap_is_direct": false, "least_direct_gap_eV": 0.63, "density_g_per_cm3": 5.57, "volume_Å3_per_atom": 20.39, "magnetic_order": "ferrimagnetic", "kind_of_order_is_decided_in_this_method": true, "net_moment_μB_per_formula_unit": 3.0, "dimensions_of_bonding": 3, "is_polar": false, "nearest_neighbours_Å": {"Co–Se": 2.41, "Cr–Se": 2.53}, "neighbours": {"Co": "4 Se at 2.41 Å [CoSe₄ tetrahedron]", "Cr": "6 Se at 2.53 Å [CrSe₆ octahedron, angles 86 to 94°]", "Se": "1 Co at 2.41 Å and 3 Cr at 2.53 Å"}, "shortest_distances_of_other_pairs_Å": {"Cr–Cr": 3.7}, "lowest_mixture_of_other_formulas": [{"formula": "Cr2Se3", "space_group": "R-3", "share_of_atoms": 0.714, "formation_energy_eV_per_atom": -0.834, "structure_is_from": "the Materials Project"}, {"formula": "CoSe", "space_group": "F-43m", "share_of_atoms": 0.286, "formation_energy_eV_per_atom": -0.304, "structure_is_by_analogy": true}], "energy_above_that_mixture_meV_per_atom": -29}, "notes_on_the_results": {"notes": ["Through its 4 Se, Co shares corners with 12 Cr. Through its 6 Se, Cr shares edges with 6 Cr, and corners with 6 Co.", "The formation energy is relative to ferromagnetic fcc Co (lower in r²SCAN than its usual form), antiferromagnetic bcc Cr and trigonal Se.", "Another structure of this formula, one from the Materials Project in space group C2/m, lies 38 meV per atom above the crystal.", "The relaxed crystal is itself among the listed phases, one from our own calculations.", "The band gap runs from the top of the valence bands at Γ in the minority spin to the bottom of the conduction bands at Γ in the other. The least direct gap within one spin lies at a point near k = (0.56, 0.56, 0). Here k is in the reciprocal axes of the conventional cell."]}, "run_times": {"relaxation_and_ground_state": ["The learned potential PET-OMat, first guess at the structure, which DFT may not use (14 atoms): 9 s on 4 vCPUs (AMD EPYC).", "r²SCAN single point, 13 runs (14 atoms): from 7 s (4×4×4 k-mesh, light settings) to 27 s (4×4×4 k-mesh, spin-polarised, light settings) on 4 vCPUs, summing to 4.0 min.", "r²SCAN single point (28 atoms, 32 k-points, spin-polarised, light settings): 18 s on 16 vCPUs (AMD EPYC).", "r²SCAN relaxation, 2 runs (14 atoms, 4×4×4 k-mesh, spin-polarised, 5 steps): 10 to 11 s each on 16 vCPUs (AMD EPYC).", "r²SCAN single point with band energies (14 atoms, 5×5×5 k-mesh, bands at 33 k-points, spin-polarised): 10 s on 16 vCPUs (AMD EPYC).", "r²SCAN single point with band energies (14 atoms, 5×5×5 k-mesh, bands at 11 k-points, spin-polarised): 15 s on 4 vCPUs (Intel Xeon).", "Together these used 31 vCPU-minutes."]}}